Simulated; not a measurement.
{"material": "amorphous SiO₂/largely crystalline HfO₂ with an oxide layer of 75% Be and 25% Ca", "family": "dipole layers between amorphous silica and largely crystalline hafnia", "design": {"dopant": "Be", "codopant": "Ca", "share": 25}, "added_cations_1e14_per_cm2": {"Be": 5.44, "Ca": 1.81}, "method": "Learned potentials made this structure. NEP89 quenched the two films, and PET-MAD relaxed them, and then, with every mass set to 25 u, melted the middle of the stack at 5000 K, held it at 3200 K for 4.5 ps, cooled it to 1400 K in 9 ps and then to 100 K, and relaxed it. r²SCAN at 500 eV (PAW, Γ point, dipole correction) then relaxed it for up to 12 steps, towards 0.12 eV/Å. Atoms tagged 0 stayed where the potentials put them, and those tagged 2 moved as one body. The undoped stacks' and crystalline oxides' values were calculated beforehand in the DFT code, with the same PAW files. A threshold shift is the vacuum step of a blank, which is the same stack with a layer of HfO₂, less this stack's.", "check_against_measurements": "This method missed its check: for six elements, differences between mean shifts were 0.32 V off, where 0.25 was allowed and predicting no change gives 0.44. That supports a large change's direction, and not its size. The other quantities are unchecked. No measured shift was compared for Be. No measured shift was compared for Ca.", "limits": "There is no silicon channel, gate metal or fixed charge, and the layer was put at the interface by hand. The potentials have no explicit long-range electrostatics. PET-MAD's energies favour large dipoles more than r²SCAN's do, so it probably exaggerates differences between layers. The slab's free faces can set its gap. The melt's height is fixed by an assumed volume for each oxide, which the added thickness mostly repeats.", "note": "This is one small glass. Its step scatters from glass to glass by 0.6 to 1.2 V, depending on the layer, so only the mean of many is a prediction. A state's shares are as the DFT code divides it among the atoms, and another division would give other shares.", "zero_of_the_shifts": "The blank only adds HfO₂ to HfO₂, which should shift nothing, yet its vacuum step lies 0.26 ± 0.05 V from that of the stack with no layer, for an unknown cause. So the zero of these shifts is unsure by about that much, and those from the blank were mostly more negative than the measured ones. This layer's mean shift is negative from the blank and positive from the stack with no layer, so the calculation doesn't show which way it moves a threshold.", "threshold_shift_of_all_cells_V": {"mean": -0.222, "standard_error": 0.069, "cells": 128, "mean_from_the_stack_with_no_layer": 0.042}, "r2SCAN": {"vacuum_step_hafnia_less_silica_eV": -1.309, "slab_gap_eV": 4.318, "highest_filled_state_shares": {"O": 0.95, "Si": 0.0, "Hf": 0.04, "Be": 0.0, "Ca": 0.0}, "lowest_empty_state_shares": {"O": 0.42, "Si": 0.01, "Hf": 0.55, "Be": 0.01, "Ca": 0.01}, "threshold_shift_V": -0.109, "largest_force_left_eV_per_angstrom": 0.082, "dopants": {"Be": {"effective_coordination_number": 3.14, "oxygen_bond_angstrom": 1.58, "share_of_its_oxygens_on_Si": 0.56, "share_of_its_oxygens_on_Hf": 0.61}, "Ca": {"effective_coordination_number": 4.95, "oxygen_bond_angstrom": 2.376, "share_of_its_oxygens_on_Si": 0.36, "share_of_its_oxygens_on_Hf": 0.73}}, "Si_O_Si_bridges": 38, "oxygens_on_one_Si": 20, "O_O_bonds": 0}, "structure_from_the_learned_potentials": {"cell_angstrom": [10.5, 10.5, 28.0], "elements": "O O O O O O Si O O O O O Si Si O O Si O O Si O O Si Si O O O Si O Si Si O O O O O Si O O O Si O O Si Si Si O Si Si Si Si Si O O Si Si O O O O O Si O O Si O O O O O O O Hf O Hf Hf O Hf Hf Hf O Hf O O O O O O O Hf Hf O Hf Hf O O O O Hf O O O Hf O O O O Hf O O O O O Hf O O O Hf Hf Hf O Hf O O O Hf Hf O O O O O O O O O O Hf Hf O O O Hf O Be O O O Be Ca O Be O Be O Be Ca O Be O", "tags": "1101110100001111010000111111010101100110101000101111100111111001100000012111212122221221212121112122112121121112211121111222212211221222212111221111111111111111", "positions_angstrom": [[8.822, 2.637, 11.263], [2.604, 0.7, 12.933], [5.738, 10.232, 6.362], [2.805, 5.475, 16.15], [0.765, 3.258, 11.956], [4.525, 1.55, 10.538], [6.43, 6.566, 7.59], [1.87, 5.563, 11.258], [1.25, 0.537, 7.475], [0.655, 1.933, 5.354], [3.642, 8.702, 6.8], [6.142, 5.999, 9.112], [6.892, 0.894, 15.721], [5.306, 7.122, 10.107], [10.042, 1.363, 9.159], [6.881, 6.194, 13.511], [0.728, 7.141, 7.991], [2.248, 1.968, 9.468], [9.621, 7.134, 5.444], [8.644, 1.46, 8.329], [10.139, 5.967, 7.748], [3.02, 0.403, 5.682], [4.22, 4.719, 15.577], [10.262, 8.149, 15.047], [9.895, 9.209, 13.91], [6.193, 3.222, 11.388], [0.02, 7.442, 12.056], [2.054, 4.255, 12.196], [0.461, 9.756, 5.249], [5.296, 6.362, 13.172], [0.999, 1.764, 8.511], [4.99, 6.356, 11.563], [2.16, 6.698, 7.338], [0.778, 7.237, 9.601], [7.414, 10.04, 16.511], [4.944, 6.432, 6.875], [1.363, 0.512, 5.858], [7.51, 2.26, 9.201], [8.477, 9.083, 11.614], [7.773, 0.113, 8.103], [3.417, 0.833, 9.637], [8.379, 9.39, 5.932], [6.989, 0.746, 11.545], [7.14, 9.61, 6.99], [4.124, 10.233, 6.739], [3.674, 7.267, 7.511], [5.078, 1.742, 13.177], [10.28, 2.947, 6.339], [0.499, 6.382, 10.932], [9.91, 8.949, 12.235], [2.138, 9.991, 11.936], [7.339, 2.196, 10.799], [3.471, 3.531, 11.951], [0.056, 8.493, 7.395], [9.87, 8.713, 5.943], [4.74, 2.549, 11.784], [0.505, 10.047, 11.767], [2.65, 8.586, 12.494], [4.786, 7.711, 13.922], [9.831, 5.209, 10.918], [1.336, 7.741, 15.307], [9.252, 5.818, 6.392], [8.962, 2.128, 6.877], [6.063, 8.503, 10.502], [9.737, 3.832, 11.78], [9.746, 4.379, 5.748], [3.961, 7.389, 9.106], [6.796, 8.162, 7.653], [7.65, 5.815, 6.797], [4.055, 0.388, 8.233], [0.745, 3.134, 7.655], [2.745, 10.119, 10.428], [5.186, 6.713, 21.221], [0.177, 6.0, 17.269], [6.855, 2.542, 18.643], [8.303, 5.329, 14.494], [5.185, 2.829, 22.694], [7.069, 8.814, 18.748], [3.436, 4.125, 22.324], [3.52, 1.055, 14.702], [1.686, 2.829, 22.696], [6.937, 9.376, 22.322], [10.436, 0.346, 20.936], [6.936, 2.875, 20.74], [3.285, 8.149, 17.266], [5.188, 8.081, 22.692], [5.186, 0.021, 22.746], [5.132, 5.541, 16.657], [3.434, 2.874, 20.739], [6.715, 5.675, 18.08], [3.436, 9.375, 22.322], [9.891, 0.535, 16.587], [6.934, 4.125, 22.324], [9.656, 4.331, 17.479], [5.11, 6.68, 19.103], [1.784, 1.926, 15.382], [3.436, 0.347, 20.932], [5.379, 0.452, 15.376], [8.684, 6.711, 21.222], [10.439, 8.125, 20.735], [1.897, 1.248, 19.053], [8.613, 1.525, 19.132], [10.436, 9.373, 22.323], [3.091, 4.031, 18.35], [3.437, 5.598, 20.935], [6.801, 7.582, 17.296], [5.003, 1.79, 19.142], [1.686, 6.711, 21.22], [9.073, 4.053, 13.241], [7.898, 5.094, 16.402], [5.577, 4.137, 18.822], [8.686, 8.08, 22.693], [8.686, 0.022, 22.751], [2.378, 2.433, 17.271], [3.987, 3.127, 15.784], [3.299, 0.625, 17.034], [10.437, 2.873, 20.742], [10.387, 0.732, 18.48], [10.42, 7.772, 18.499], [3.25, 9.964, 18.617], [0.373, 2.759, 17.73], [5.187, 1.462, 21.221], [3.437, 8.124, 20.737], [1.686, 5.271, 22.747], [5.186, 5.271, 22.749], [1.014, 5.585, 15.256], [1.686, 1.461, 21.224], [8.687, 2.83, 22.697], [9.01, 9.513, 18.566], [10.154, 4.111, 15.509], [8.682, 5.271, 22.75], [6.934, 5.597, 20.934], [1.72, 6.774, 19.105], [6.94, 8.126, 20.736], [1.686, 8.079, 22.691], [6.938, 0.349, 20.934], [1.687, 0.02, 22.749], [3.402, 6.128, 18.182], [10.435, 4.125, 22.326], [1.146, 9.429, 18.434], [8.108, 4.204, 18.698], [8.564, 6.92, 19.078], [8.688, 1.462, 21.225], [10.434, 5.597, 20.936], [3.528, 8.554, 13.676], [7.608, 1.167, 14.263], [9.784, 6.654, 14.549], [4.616, 5.109, 14.042], [6.591, 1.145, 13.082], [5.343, 8.735, 16.019], [1.85, 4.795, 13.705], [7.12, 9.458, 11.081], [3.24, 9.469, 14.945], [4.243, 3.311, 19.248], [7.073, 2.175, 16.687], [2.539, 8.541, 15.959], [10.136, 1.795, 14.687], [9.651, 8.42, 16.494], [8.932, 9.814, 16.836], [5.25, 9.595, 18.622]]}, "structure_after_r2SCAN": {"cell_angstrom": [10.5, 10.5, 28.0], "elements": "O O O O O O Si O O O O O Si Si O O Si O O Si O O Si Si O O O Si O Si Si O O O O O Si O O O Si O O Si Si Si O Si Si Si Si Si O O Si Si O O O O O Si O O Si O O O O O O O Hf O Hf Hf O Hf Hf Hf O Hf O O O O O O O Hf Hf O Hf Hf O O O O Hf O O O Hf O O O O Hf O O O O O Hf O O O Hf Hf Hf O Hf O O O Hf Hf O O O O O O O O O O Hf Hf O O O Hf O Be O O O Be Ca O Be O Be O Be Ca O Be O", "tags": "1101110100001111010000111111010101100110101000101111100111111001100000012111212122221221212121112122112121121112211121111222212211221222212111221111111111111111", "positions_angstrom": [[8.906, 2.554, 11.248], [2.622, 0.634, 12.907], [5.738, 10.232, 6.362], [2.897, 5.412, 16.074], [0.846, 3.228, 11.912], [4.58, 1.592, 10.474], [6.43, 6.566, 7.59], [1.926, 5.524, 11.156], [1.25, 0.537, 7.475], [0.655, 1.933, 5.354], [3.642, 8.702, 6.8], [6.142, 5.999, 9.112], [6.996, 0.845, 15.634], [5.31, 7.114, 10.096], [10.044, 1.353, 9.149], [6.966, 6.221, 13.44], [0.728, 7.141, 7.991], [2.242, 1.942, 9.481], [9.621, 7.134, 5.444], [8.644, 1.46, 8.329], [10.139, 5.967, 7.748], [3.02, 0.403, 5.682], [4.321, 4.674, 15.514], [10.367, 8.111, 14.971], [9.995, 9.169, 13.835], [6.285, 3.198, 11.412], [0.036, 7.355, 12.018], [2.129, 4.24, 12.122], [0.461, 9.756, 5.249], [5.368, 6.335, 13.126], [0.999, 1.764, 8.511], [5.017, 6.321, 11.534], [2.16, 6.698, 7.338], [0.797, 7.256, 9.589], [7.531, 10.002, 16.428], [4.944, 6.432, 6.875], [1.363, 0.512, 5.858], [7.536, 2.28, 9.199], [8.52, 9.043, 11.577], [7.773, 0.113, 8.103], [3.445, 0.842, 9.635], [8.379, 9.39, 5.932], [7.032, 0.703, 11.502], [7.14, 9.61, 6.99], [4.124, 10.233, 6.739], [3.674, 7.267, 7.511], [5.126, 1.69, 13.12], [10.28, 2.947, 6.339], [0.542, 6.332, 10.873], [9.966, 8.885, 12.166], [2.188, 9.927, 11.899], [7.404, 2.164, 10.798], [3.55, 3.525, 11.914], [0.056, 8.493, 7.395], [9.87, 8.713, 5.943], [4.811, 2.54, 11.75], [0.563, 9.958, 11.656], [2.674, 8.515, 12.461], [4.834, 7.669, 13.874], [9.904, 5.131, 10.797], [1.437, 7.702, 15.242], [9.252, 5.818, 6.392], [8.962, 2.128, 6.877], [6.082, 8.483, 10.495], [9.817, 3.781, 11.703], [9.746, 4.379, 5.748], [3.961, 7.389, 9.106], [6.796, 8.162, 7.653], [7.65, 5.815, 6.797], [4.055, 0.388, 8.233], [0.745, 3.134, 7.655], [2.849, 10.098, 10.426], [5.299, 6.7, 21.117], [0.274, 5.943, 17.192], [6.961, 2.516, 18.544], [8.375, 5.313, 14.398], [5.298, 2.816, 22.59], [7.189, 8.784, 18.631], [3.548, 4.112, 22.22], [3.604, 1.001, 14.647], [1.799, 2.816, 22.592], [7.05, 9.363, 22.218], [10.549, 0.333, 20.832], [7.048, 2.862, 20.636], [3.4, 8.105, 17.19], [5.301, 8.068, 22.588], [5.298, 0.008, 22.642], [5.227, 5.512, 16.584], [3.547, 2.861, 20.635], [6.83, 5.642, 17.982], [3.549, 9.362, 22.218], [10.001, 0.502, 16.486], [7.046, 4.112, 22.22], [9.753, 4.279, 17.366], [5.23, 6.668, 19.006], [1.895, 1.918, 15.309], [3.549, 0.334, 20.828], [5.488, 0.39, 15.279], [8.797, 6.698, 21.118], [10.552, 8.113, 20.631], [2.011, 1.217, 18.959], [8.718, 1.505, 19.026], [10.549, 9.36, 22.219], [3.206, 3.999, 18.268], [3.55, 5.585, 20.831], [6.916, 7.545, 17.191], [5.096, 1.77, 19.034], [1.798, 6.698, 21.116], [9.151, 4.062, 13.145], [7.996, 5.045, 16.299], [5.688, 4.118, 18.738], [8.799, 8.067, 22.589], [8.798, 0.009, 22.647], [2.493, 2.41, 17.198], [4.108, 3.084, 15.719], [3.413, 0.596, 16.938], [10.55, 2.86, 20.638], [10.495, 0.708, 18.375], [10.538, 7.744, 18.402], [3.371, 9.948, 18.53], [0.487, 2.724, 17.637], [5.3, 1.449, 21.117], [3.55, 8.111, 20.633], [1.798, 5.258, 22.643], [5.298, 5.258, 22.644], [1.106, 5.549, 15.181], [1.799, 1.448, 21.119], [8.8, 2.817, 22.592], [9.126, 9.504, 18.466], [10.26, 4.062, 15.406], [8.795, 5.258, 22.646], [7.047, 5.584, 20.83], [1.827, 6.748, 19.009], [7.052, 8.113, 20.632], [1.798, 8.066, 22.587], [7.051, 0.336, 20.83], [1.8, 0.007, 22.645], [3.52, 6.1, 18.104], [10.548, 4.112, 22.222], [1.262, 9.402, 18.319], [8.213, 4.172, 18.595], [8.671, 6.905, 18.977], [8.801, 1.449, 21.121], [10.546, 5.584, 20.832], [3.566, 8.496, 13.635], [7.697, 1.128, 14.175], [9.862, 6.62, 14.502], [4.734, 5.059, 13.984], [6.64, 1.09, 13.035], [5.438, 8.692, 15.941], [1.947, 4.814, 13.616], [7.158, 9.424, 11.053], [3.32, 9.426, 14.888], [4.364, 3.289, 19.149], [7.168, 2.134, 16.592], [2.631, 8.501, 15.904], [10.274, 1.749, 14.583], [9.762, 8.392, 16.417], [9.049, 9.783, 16.758], [5.372, 9.574, 18.501]]}, "run_times": ["melt and quench of 2 cells with the learned potential PET-MAD, 64 runs (160 atoms): 3,147 to 11,234 s each on 4 vCPUs (AMD EPYC, Intel Xeon).", "r²SCAN relaxation, 128 runs (160 atoms): 100 to 1,109 s each on 16 vCPUs (AMD EPYC, Intel Xeon).", "HSE06 single point, 4 runs (160 atoms): 388 to 697 s each on 16 vCPUs (AMD EPYC, Intel Xeon)."]}